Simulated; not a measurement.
{"formula": "CuSCN", "space_group": "R3m", "property": "vacancy", "of": {"defect": "N vacancy", "charge": 0}, "method": {"name": "r²SCAN supercell, relaxed in a fixed cell", "program": "dft", "known_error": "In 25 pure metals the vacancy's energy was 0.3 eV from the measured one on average and up to 1.1 eV off, and five vacancies other than O's in compounds with a gap were 0.2 to 1.1 eV too low; no alloy or metallic compound was checked, and of magnetic compounds only two oxides, whose O vacancies were 0.3 and 0.9 eV too high."}, "notes": ["It is in a supercell of 64 atoms that repeats every 10.3 Å.", "Only the neutral defect was calculated, though in a crystal with a gap a charged one may cost less.", "The remaining notes are on the crystal's structure and ground state.", "r²SCAN puts Cu's and Ag's filled d levels too high, so such a compound's gap is typically 0.6 to 1.1 eV too narrow, and can close."], "caution": "Some of these results are doubtful; see the notes after them.", "structure": {"cell": {"a": 3.788, "c": 16.377}, "sites": [["Cu", "3a", 0, 0, 0], ["C", "3a", 0, 0, 0.1862], ["N", "3a", 0, 0, 0.115], ["S", "3a", 0, 0, 0.2876]], "relaxed_in": "r²SCAN", "starting_structure": "a calculated one from the Materials Project"}, "values": {"formation_energy_with_its_atom_put_in_its_element_eV": 3.01, "the_same_with_no_atom_moved_eV": 4.36, "element_as": "N₂ molecules", "change_of_net_moment_muB": 1.0}, "ground_state": {"method": "r²SCAN", "program": "dft", "energy_above_hull_meV_per_atom": 286, "magnetic_order": "none"}, "notes_on_the_results": {"notes": ["Relaxing moves the nearest atom, C, by 0.67 Å inwards. The distances that shorten by 0.4 Å or more, to under 3.6 Å, are 1 C–Cu from 3.05 to 1.84 Å, 3 Cu–Cu from 3.79 to 3.33 Å and 1 Cu–S from 4.71 to 3.49 Å. One further S atom moves by 0.7 Å.", "The crystal's gap in r²SCAN is 2.39 eV, and the vacancy leaves 1.0 electrons in it, about 0.5 eV above the valence band, and 1.0 empty states in it, about 0.6 eV above the valence band, and 2.0 empty states in it, about 1.6 eV above the valence band.", "A learned potential (PET-OMat) gave DFT its first guess, and found no other low minimum by pushing the atoms around this vacancy. From the undistorted crystal, DFT reached the same energy.", "The crystal lies above a mixture that has elemental N, so N's chemical potential in it may be above the element's, which would raise the energy by as much."]}, "run_times": {"this_property": ["The learned potential PET-OMat, relaxations of a supercell with a vacancy (63 atoms, 1 defect position): 66 s on 16 vCPUs (Intel Xeon).", "r²SCAN relaxation in a fixed cell, 5 runs (2×2×2 k-mesh): from 18 s (64 atoms, 5 steps) to 40 s (63 atoms, spin-polarised, 5 steps) on 16 vCPUs (AMD EPYC), summing to 2.6 min.", "r²SCAN single point, 6 runs (63 atoms, spin-polarised): from 19 s (2×2×2 k-mesh) to 44 s (3×3×3 k-mesh) on 16 vCPUs (AMD EPYC), summing to 2.5 min.", "r²SCAN single point, 2 runs (4 atoms): 4 s (128 k-points) and 6 s (432 k-points) on 4 vCPUs (Intel Xeon).", "Together these used 1.7 vCPU-hours.", "Its runs, timed or not, include those on the perfect crystal, but not any shared ones behind its element's energy."]}}